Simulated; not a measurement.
{"material": "amorphous Sb₄₀Te₆₀", "family": "infrared chalcogenide glasses", "design": {"base": "Te", "second": "Sb", "second_percent": 40, "third": null, "third_percent": 0, "fourth": null, "fourth_percent": 0}, "nominal_atomic_percent": {"Sb": 40.0, "Te": 60.0}, "method": "One cell of this glass, which learned potentials quenched from the melt and DFT then relaxed. One cell's values scatter about the glass's. The melts were cooled under a load, which was chosen to bring six trial glasses near their measured densities. So fast a quench leaves more disorder than a real glass has, and the composition may really crystallise or unmix. VASP then calculated the cells in r²SCAN+rVV10 at one k-point, without spin. A cell counts as relaxed if no force is over 0.15 eV/Å. A learned potential proposes how the ions follow a strain or a field, and directions in which it slides are pinned. That can leave one cell's modulus a fifth too high. The moduli are Voigt's averages, an upper bound. Neighbours are counted within 0.4 Å of the sum of their covalent radii but not across four-membered rings, and their means are over the atoms. The mean bond length averages each kind of bond's median. The formation energy is from the elements' crystals and molecules, whose runs had their own cutoff and k-meshes, with no correction. The electrons' responses are plain r²SCAN's. The spectrum is of independent electrons on a finer mesh, with the empty bands raised by HSE06's shift. Tauc's line is fitted where α is 100,000 to 400,000 per cm. The index is at 1550 nm, from that spectrum alone. The index leaves out the defects' absorption, below the Tauc gap or under 0.25 eV in r²SCAN. A nearly gapless cell's index can be a fifth from the others'.", "check_against_measurements": {"summary": "Against measurements on chalcogenide films and glasses, this method's mean error, and its root-mean-square error in a change, were: density 3% low and 4% (32 cases, and 1 with no value); Young's modulus 14% low and 20% (32 cases); index 7% high and 11% (18 cases); dielectric constant κ 4% high and 24% (8 cases, and 2 with no value); Tauc gap 22% low and 29% (27 cases). Over amorphous materials of all sorts, they were 1% high and 2% for 50 bond lengths, and 1% high and 13% for 53 coordination numbers. Between like materials the Tauc gap did no better than predicting no change. There were too few cases to judge dielectric constant κ. No formation energy or thermal conductivity was compared.", "properties": {"density": {"bar": "met", "least_change_taken_as_resolved": "10%"}, "Young's modulus": {"bar": "missed, with an error in a change of 20%, against a bar of 13% and 44% for predicting no change", "least_change_taken_as_resolved": "22%"}, "refractive index": {"bar": "missed, with an error in a change of 11%, against a bar of 3.5% and 22% for predicting no change", "least_change_taken_as_resolved": "13%"}, "mean bond length": {"bar": "missed, with an error in a change of 2.7% among films, against a bar of 2% and 22% for predicting no change", "least_change_taken_as_resolved": "4%"}, "mean coordination number": {"bar": "missed, with an error in a change of 13% (15% among films), against a bar of 10% and 69% for predicting no change", "least_change_taken_as_resolved": "17%"}}, "failed": {"Tauc gap, between like materials": "an error in a change of 29%, against a bar of 9% and 24% for predicting no change"}}, "atoms_in_the_cell": {"Sb": 40, "Te": 60}, "density_g_per_cm3": 5.932, "youngs_modulus_gpa": 20.769, "mean_coordination": 2.72, "mean_bond_length_angstrom": 2.916, "formation_energy_ev_per_atom": -0.0, "bulk_modulus_gpa": 19.279, "shear_modulus_gpa": 7.864, "failures": [], "structure_from_the_learned_potential": {"cubic_cell_side_angstrom": 15.06, "positions_angstrom": {"Sb": [[10.361, 12.408, 13.418], [2.355, 4.251, 7.778], [1.185, 12.553, 0.804], [2.938, 4.136, 11.871], [13.157, 0.83, 14.59], [9.031, 5.144, 11.348], [13.816, 6.792, 6.618], [6.906, 2.483, 2.728], [11.036, 5.707, 3.738], [7.02, 1.696, 10.101], [9.801, 0.237, 0.599], [4.763, 0.97, 6.836], [6.855, 3.133, 13.311], [7.417, 7.317, 6.325], [8.428, 13.113, 2.077], [6.493, 11.887, 10.513], [10.832, 4.566, 0.483], [7.211, 7.613, 13.925], [0.705, 10.904, 12.176], [11.823, 1.363, 9.581], [8.921, 13.287, 9.532], [0.649, 0.462, 10.47], [14.202, 13.896, 6.866], [14.7, 5.809, 14.197], [14.952, 1.59, 3.984], [2.828, 11.396, 8.362], [0.992, 1.497, 14.384], [10.867, 8.931, 0.706], [4.221, 10.805, 14.3], [10.223, 4.57, 7.582], [6.387, 12.035, 6.03], [3.279, 7.929, 5.952], [3.26, 2.744, 4.014], [12.728, 13.081, 1.848], [10.739, 12.743, 5.797], [1.797, 7.059, 2.377], [1.426, 7.544, 10.134], [4.466, 0.099, 11.906], [13.239, 10.142, 8.959], [8.81, 9.184, 4.511]], "Te": [[11.139, 6.881, 13.754], [2.283, 6.53, 13.45], [0.668, 9.129, 7.786], [3.892, 6.369, 8.747], [0.28, 3.11, 11.962], [8.822, 7.453, 2.156], [6.916, 0.592, 0.568], [5.85, 5.589, 12.292], [12.663, 4.283, 5.822], [8.58, 4.924, 4.986], [7.532, 4.329, 9.071], [12.785, 11.359, 14.425], [11.62, 4.508, 10.208], [5.399, 9.694, 7.512], [4.619, 13.579, 9.2], [14.171, 7.407, 1.441], [14.958, 5.253, 9.021], [11.694, 2.967, 13.385], [1.94, 14.985, 6.199], [14.819, 11.538, 3.016], [7.891, 4.594, 0.47], [14.058, 8.715, 11.63], [8.688, 10.458, 14.699], [11.958, 8.192, 4.606], [1.53, 9.839, 14.774], [8.93, 10.988, 7.18], [2.408, 9.501, 3.58], [10.465, 2.046, 2.632], [11.817, 13.652, 8.495], [9.35, 0.556, 11.328], [10.448, 1.814, 7.042], [2.988, 12.519, 5.497], [14.446, 1.65, 8.053], [4.066, 2.333, 13.898], [5.393, 6.747, 4.493], [3.17, 9.998, 11.081], [6.474, 8.729, 11.361], [11.783, 7.727, 8.47], [13.146, 11.065, 6.089], [13.246, 14.666, 11.892], [10.253, 11.145, 10.915], [6.491, 13.14, 13.05], [10.659, 11.455, 3.002], [7.609, 0.682, 7.501], [4.637, 4.04, 1.954], [2.134, 13.968, 12.846], [1.588, 0.35, 2.103], [5.056, 3.703, 6.066], [3.418, 2.04, 9.52], [5.094, 0.481, 3.929], [3.927, 12.543, 1.478], [6.446, 10.595, 3.619], [12.75, 14.98, 4.505], [0.415, 12.68, 9.399], [0.833, 3.923, 0.957], [5.212, 8.509, 0.631], [1.444, 5.679, 4.897], [8.943, 7.862, 10.391], [8.311, 14.45, 4.556], [13.29, 2.957, 1.967]]}}, "structure_relaxed_by_dft": {"cubic_cell_side_angstrom": 15.192, "positions_angstrom": {"Sb": [[10.606, 12.458, 13.532], [2.184, 4.289, 7.826], [1.192, 12.653, 0.782], [3.082, 4.131, 12.002], [13.271, 0.862, 14.761], [9.068, 5.188, 11.491], [13.789, 6.937, 6.736], [6.973, 2.497, 2.756], [11.045, 5.655, 3.767], [7.134, 1.593, 10.113], [9.915, 0.144, 0.63], [4.769, 1.044, 6.816], [7.044, 3.037, 13.54], [7.433, 7.408, 6.361], [8.534, 13.12, 2.081], [6.536, 11.968, 10.625], [10.981, 4.629, 0.423], [7.27, 7.696, 14.074], [0.762, 11.076, 12.212], [11.93, 1.311, 9.707], [9.028, 13.29, 9.665], [0.697, 0.465, 10.617], [14.351, 13.952, 6.971], [14.849, 5.817, 14.222], [15.035, 1.655, 4.04], [2.907, 11.476, 8.416], [0.971, 1.55, 14.608], [10.993, 8.997, 0.838], [4.313, 10.857, 14.422], [10.218, 4.787, 7.761], [6.367, 12.178, 6.043], [3.244, 8.002, 5.898], [3.294, 2.847, 3.95], [12.903, 13.203, 1.92], [10.804, 12.933, 5.821], [1.867, 7.133, 2.326], [1.4, 7.636, 10.187], [4.579, 0.003, 11.928], [13.428, 10.243, 9.067], [8.865, 9.312, 4.573]], "Te": [[11.183, 6.943, 13.938], [2.264, 6.597, 13.422], [0.68, 9.24, 7.787], [3.77, 6.427, 8.73], [0.38, 3.091, 12.12], [8.859, 7.569, 2.247], [7.034, 0.581, 0.594], [5.98, 5.553, 12.542], [12.646, 4.356, 5.974], [8.566, 5.016, 5.071], [7.535, 4.3, 9.236], [12.945, 11.402, 14.656], [11.619, 4.58, 10.297], [5.47, 9.845, 7.607], [4.821, 13.696, 9.168], [14.392, 7.421, 1.363], [15.014, 5.334, 9.18], [11.812, 2.947, 13.467], [2.055, 0.014, 6.442], [14.985, 11.591, 3.006], [8.051, 4.585, 0.525], [14.187, 8.877, 11.678], [8.884, 10.531, 14.843], [12.083, 8.136, 4.481], [1.596, 9.979, 14.854], [8.927, 11.226, 7.22], [2.522, 9.582, 3.494], [10.622, 1.862, 2.733], [11.913, 13.794, 8.527], [9.315, 0.462, 11.502], [10.432, 1.976, 7.112], [2.898, 12.69, 5.609], [14.44, 1.652, 8.238], [4.258, 2.29, 14.008], [5.431, 6.832, 4.505], [3.193, 10.035, 11.152], [6.582, 8.744, 11.505], [11.7, 7.987, 8.394], [13.211, 11.26, 6.136], [13.425, 14.828, 12.069], [10.51, 11.197, 11.051], [6.48, 13.334, 13.127], [10.797, 11.557, 3.05], [7.954, 0.635, 7.554], [4.798, 4.129, 1.923], [2.242, 14.036, 12.893], [1.526, 0.342, 2.205], [4.975, 3.796, 6.106], [3.357, 2.18, 9.499], [5.055, 0.559, 3.904], [3.955, 12.709, 1.376], [6.493, 10.654, 3.658], [12.923, 15.055, 4.615], [0.398, 12.727, 9.514], [0.768, 3.97, 0.922], [5.279, 8.583, 0.662], [1.398, 5.865, 4.866], [9.043, 7.893, 10.51], [8.294, 14.511, 4.496], [13.266, 2.924, 2.064]]}}, "run_times": ["melt and quench on a learned NEP in LAMMPS, and an anneal on PET-MAD-S 1.6, 6 runs (100 atoms): 768 to 848 s each on 4 vCPUs (Intel Xeon).", "r²SCAN+rVV10 relaxation in VASP, 5 runs (100 atoms): 998 to 1,172 s each on 16 vCPUs (AMD EPYC, Intel Xeon).", "r²SCAN response to a field in VASP, 2 runs (100 atoms): 3,761 to 6,747 s each on 16 vCPUs (AMD EPYC, Intel Xeon).", "r²SCAN+rVV10 force constants in VASP, 2 runs (100 atoms): 703 to 732 s each on 16 vCPUs (AMD EPYC).", "r²SCAN+rVV10 elastic constants in VASP, 5 runs (100 atoms): 832 to 1,507 s each on 16 vCPUs (AMD EPYC, Intel Xeon).", "HSE06 levels in VASP, 3 runs (100 atoms): 213 to 286 s each on 16 vCPUs (AMD EPYC).", "r²SCAN optical spectrum in VASP, 3 runs (100 atoms): 654 to 739 s each on 16 vCPUs (AMD EPYC).", "r²SCAN response to a field in VASP, with no result: 53 s on 16 vCPUs (Intel Xeon)."]}